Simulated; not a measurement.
{"formula": "GdHoCu2O4", "space_group": "P-3m1", "property": "magnetic ground state among collinear orders", "method": {"name": "r²SCAN", "program": "our DFT code", "known_error": "On compounds whose moments are Gd's in our tests, it told rightly whether a magnet has a net moment or is an antiferromagnet in 74 of 88, and gave a net moment to 14 of the 68 antiferromagnets. Its competing phases and elements may have used any of our builds. Put on one zero, their energies agreed within 0.13 meV per atom in nine of ten, but about one magnetic run in fifty ended in another state."}, "notes": ["The moments are spins alone, and a site's is that within a sphere whose radius is about 0.4 of its atom's shortest bond.", "Ho is calculated as trivalent, with its 4f electrons held in the core, so their moment and levels are left out. Its PAW file is pslibrary's, regenerated with an added f projector that was set by agreement with VASP.", "r²SCAN binds monovalent Cu in oxides too weakly against divalent Cu and the metal, by about 0.1 eV for each Cu atom in our test against measurement. So it makes Cu₂O unstable against CuO and Cu, though the real one is stable.", "The gap in r²SCAN is usually too narrow, but the 4f levels that are left out, above all Pr's and Tb's, can really lie inside a wide gap, and make the real one narrower still.", "The nearest spins form triangles, whose three spins can't all be opposed. So a non-collinear order, which this search leaves out, may be lower."], "caution": "Some of these results are doubtful; see the notes after them.", "values": {"magnetic_order_without_the_4f_moments_of_Ho": "antiferromagnetic", "kind_of_order_is_decided_in_this_method": true, "net_moment_without_the_4f_moments_of_Ho_μB_per_formula_unit": 0.0, "site_moments_without_the_4f_moments_of_Ho_μB": {"Gd": [6.85, -6.85]}, "list_of_orders": [{"order": "the ground state's order (spins opposed in 2/3 of the Gd–Gd pairs at 3.56 Å, 2/3 at 6.16 Å and all at 11.33 Å)", "energy_meV_per_magnetic_atom": -4.9}, {"order": "spins opposed in 2/3 of the Gd–Gd pairs at 3.56 Å, 2/3 at 6.16 Å and none at 11.33 Å", "energy_meV_per_magnetic_atom": -4.9}, {"order": "spins opposed in 2/3 of the Gd–Gd pairs at 3.56 Å, 1/3 at 6.16 Å and none at 11.33 Å", "energy_meV_per_magnetic_atom": -4.9}, {"order": "spins opposed in 1/3 of the Gd–Gd pairs at 3.56 Å, 2/3 at 6.16 Å and none at 11.33 Å", "energy_meV_per_magnetic_atom": -2.5}, {"order": "parallel spins", "energy_meV_per_magnetic_atom": 0}]}, "structure": {"cell": {"a": 3.555, "c": 11.334}, "sites": [["Gd", "1a", 0, 0, 0], ["Ho", "1b", 0, 0, 0.5], ["Cu", "2d", "1/3", "2/3", 0.2527], ["O", "2d", "1/3", "2/3", 0.0934], ["O", "2d", "1/3", "2/3", 0.4121]], "relaxed_in": "r²SCAN", "starting_structure": "a calculated one from the Open Quantum Materials Database"}, "ground_state": {"method": "r²SCAN", "program": "our DFT code", "energy_above_hull_meV_per_atom": 27}, "notes_on_the_results": {"notes": ["By their coarse meshes of k-points, the list's energies can be several meV off.", "Spins are opposed in 2/3 of the Gd–Gd pairs at 3.56 Å. The spins form alternating (011) layers, 3.0 Å apart.", "This is the lowest state found from six collinear starts. The list's distances and energies, per Gd, are from rougher runs with fewer k-points, on the structure relaxed from parallel spins. With the full k-points, and relaxed only where that promised a gain, this state lies 4.9 meV per Gd below parallel spins. Relaxing this order promised next to no gain, so its structure is the one to which the parallel start relaxed. The list leaves out further states, from 0.0 up."]}}